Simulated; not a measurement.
{"formula": "La2B4O9", "space_group": "P-1", "property": "elastic stiffness", "method": {"name": "r²SCAN, from the stresses under strains of about 1% with the atoms relaxed, at 0 K", "program": "dft", "known_error": "In our tests of r²SCAN on semiconductors and insulators without moments, the bulk modulus was typically 6% from the measured one (167 crystals), and the shear modulus 4%, mostly too high (57)."}, "notes": ["The constants are the independent ones, in Voigt's notation, with x along a and y in the plane of a and b.", "The first three moduli are a polycrystal's, as Hill's means of Reuss's and Voigt's bounds, and they give the sound speeds and the Debye temperature. The hydrostatic bulk modulus is a single crystal's, in the limit of zero pressure. The minimum conductivity is Cahill's estimate of what vibrations alone would carry in the same solid fully disordered, at high temperature, and isn't the crystal's.", "An elastically stable crystal can still have unstable vibrations.", "The remaining notes are on the crystal's structure and ground state.", "The gap in r²SCAN is typically 20 to 30% too narrow, by our tests."], "structure": {"cell": {"a": 6.348, "b": 6.722, "c": 7.707, "alpha": 101.7, "beta": 96.57, "gamma": 102.61}, "sites": [["La", "2i", 0.0414, 0.0936, 0.2811], ["La", "2i", 0.3853, 0.679, 0.3565], ["B", "2i", 0.1291, 0.3574, 0.6579], ["B", "2i", 0.1632, 0.6689, 0.9239], ["B", "2i", 0.2233, 0.3352, 0.9804], ["B", "2i", 0.4928, 0.1568, 0.1824], ["O", "2i", 0.008, 0.7734, 0.0132], ["O", "2i", 0.0485, 0.5327, 0.7508], ["O", "2i", 0.0676, 0.8102, 0.4337], ["O", "2i", 0.257, 0.2675, 0.7957], ["O", "2i", 0.2688, 0.5605, 0.0341], ["O", "2i", 0.2764, 0.4061, 0.5319], ["O", "2i", 0.3181, 0.8494, 0.8849], ["O", "2i", 0.353, 0.2763, 0.1308], ["O", "2i", 0.4389, 0.0586, 0.3161]], "relaxed_in": "r²SCAN", "starting_structure": "a calculated one from the Materials Project"}, "values": {"bulk_modulus_GPa": 142, "shear_modulus_GPa": 75.3, "young_modulus_GPa": 192, "poisson_ratio": 0.27, "elastically_stable": true, "elastic_constants_GPa": {"C11": 283, "C12": 78.6, "C13": 91.5, "C22": 223, "C23": 105, "C33": 261, "C44": 78.2, "C55": 72.9, "C66": 77.8, "C14": -22.4, "C15": -21.4, "C16": 5.3, "C24": -28.0, "C25": 1.4, "C26": -6.2, "C34": -12.5, "C35": -4.2, "C36": -8.9, "C45": -6.0, "C46": -0.5, "C56": -23.6}, "density_g_per_cm3": 4.98, "hydrostatic_bulk_modulus_GPa": 137, "bulk_modulus_bounds_GPa": [137, 146], "shear_modulus_bounds_GPa": [72.0, 78.6], "universal_anisotropy_index": 0.52, "bulk_over_shear_modulus": 1.88, "young_moduli_along_x_y_z_GPa": [233, 169, 199], "linear_compressibilities_along_x_y_z_per_TPa": [2.3, 3.03, 1.94], "longitudinal_sound_speed_km_per_s": 6.97, "transverse_sound_speed_km_per_s": 3.89, "mean_sound_speed_km_per_s": 4.33, "debye_temperature_K": 592, "minimum_lattice_thermal_conductivity_W_per_m_K": 1.7}, "ground_state": {"method": "r²SCAN", "program": "dft", "energy_above_hull_meV_per_atom": 5, "magnetic_order": "none"}, "run_times": {"this_property": ["r²SCAN relaxation in a fixed cell for the elastic constants, 13 runs (30 atoms, 64 k-points): from 16 s (5 steps) to 35 s (6 steps) on 16 vCPUs (AMD EPYC), summing to 6.0 min."]}}